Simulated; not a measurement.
{"formula": "Ca2Au3Zn2", "space_group": "C2/m", "property": "Mössbauer parameters", "of": {"nucleus": "197Au"}, "method": {"name": "r²SCAN", "program": "dft", "known_error": "Those of linear gold(I) were 11 to 38% too small, and those of square-planar gold(III) up to 1.9 mm/s off, most of all where the measured one is near zero."}, "notes": ["Spin–orbit coupling is left out, which can move the gradients at and beside Au. In our tests it moved some heavy elements' by next to nothing, and Bi's in Bi₂Se₃ by over half.", "The line was fitted to shifts from −1.47 to +2.45 mm/s, so one outside that range may be further off."], "values": {"sites": {"Au1": {"isomer_shift_mm_per_s": null, "quadrupole_splitting_mm_per_s": 2.9, "Vzz_1e21_V_per_m2": 25.0, "asymmetry": 0.77, "Vzz_axis": "at 70° to its shortest bond (to Zn)"}, "Au2": {"isomer_shift_mm_per_s": null, "quadrupole_splitting_mm_per_s": 2.08, "Vzz_1e21_V_per_m2": 18.8, "asymmetry": 0.5, "Vzz_axis": "at 60° to its shortest bond (to Zn)"}}}, "structure": {"cell": {"a": 10.032, "b": 4.537, "c": 6.579, "beta": 106.3}, "sites": [["Ca", "4i", 0.3594, 0, 0.2147], ["Au", "2a", 0, 0, 0], ["Au", "4i", 0.3345, 0, 0.7372], ["Zn", "4i", 0.1028, 0, 0.4199]], "relaxed_in": "r²SCAN", "starting_structure": "a calculated one from the Alexandria database"}, "ground_state": {"method": "r²SCAN", "program": "dft", "energy_above_hull_meV_per_atom": 37, "magnetic_order": "none"}, "notes_on_the_results": {"notes": ["The parameters are for atoms at rest. Velocities are for the γ ray of 77.3 keV. The splitting has the sign of eQVzz, for the ground level's tabulated quadrupole moment Q of +547 mb (Stone, IAEA, INDC(NDS)-0833, 2021). A site's number counts its element's sites in the structure's order.", "At Au1 the isomer shift comes out as +3.69 mm/s.", "At Au2 the isomer shift comes out as +5.42 mm/s.", "By Löwdin's projections in the DFT code, Au1's d orbitals hold 9.74 electrons, and dxy + dx²−y² − (dxz + dyz)/2 − dz² is −0.01, with z along the axis of Vzz; Au2's d orbitals hold 9.73 electrons, and dxy + dx²−y² − (dxz + dyz)/2 − dz² is 0.00, with z along the axis of Vzz. These counts move charge from anions to cations, so they compare only between sites with like neighbours, and to about 0.03 electron. A positive imbalance makes Vzz more positive, but uneven p orbitals, which aren't counted, often outweigh it.", "The isomer shift is against a source in Pt, from the density at the nucleus by a straight line that is fitted to the measured shifts of 12 sites. It misses those by nearly a fifth of their range, so the shift isn't given as a value."]}, "run_times": {"this_property": ["r²SCAN single point with electric field gradients (7 atoms, 3,240 k-points): 85 s on 16 vCPUs (Intel Xeon).", "r²SCAN single point with electric field gradients on a coarser k-mesh as a check (7 atoms, 1,280 k-points): 66 s on 4 vCPUs (Intel Xeon).", "r²SCAN single point (7 atoms, 648 k-points): 18 s on 16 vCPUs (Intel Xeon).", "Together these used 32 vCPU-minutes."]}}